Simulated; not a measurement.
{"formula": "KBrF6", "space_group": "R-3m", "property": "effective masses", "method": {"name": "r²SCAN without spin–orbit coupling or phonons, as the bare bands' conductivity masses, averaged over each edge's carriers at 300 K", "program": "The DFT code and BoltzTraP2 26.3.1"}, "notes": ["A carrier's mass is the harmonic mean over directions.", "The distance to the next band is the least at one k-point, among the states within 0.1 eV of the edge.", "Coordinates of k are in the reciprocal axes of the conventional cell.", "The remaining notes are on the crystal's structure and ground state.", "The gap of a halide in r²SCAN is typically 25 to 35% too narrow, by our tests."], "caution": "Some of these results are doubtful; see the notes after them.", "values": {"electron_mass_mₑ": 4.6, "electron_masses_by_direction_mₑ": {"in the ab plane": 6.9, "along c": 2.8}, "electron_density_of_states_mass_mₑ": 20, "effective_density_of_conduction_states_at_300_K_per_cm3": 2.2e+21, "conduction_bottom_at": "zone-boundary point k = (0.5, 0.5, 0)", "distance_to_the_next_conduction_band_eV": 0.0, "hole_mass_mₑ": 3.6, "hole_masses_by_direction_mₑ": {"in the ab plane": 5.4, "along c": 2.1}, "hole_density_of_states_mass_mₑ": 5.6, "effective_density_of_valence_states_at_300_K_per_cm3": 3.3e+20, "valence_top_at": "near k = (0.02, 0, 0.85)", "distance_to_the_next_valence_band_eV": 1.45}, "structure": {"cell": {"a": 7.583, "c": 7.282}, "sites": [["K", "3a", 0, 0, 0], ["Br", "3b", 0, 0, 0.5], ["F", "18h", 0.1149, 0.8851, 0.6538]], "relaxed_in": "r²SCAN", "starting_structure": "a calculated one from the Alexandria database"}, "ground_state": {"method": "r²SCAN", "program": "dft", "energy_above_hull_meV_per_atom": 0, "magnetic_order": "none"}, "notes_on_the_results": {"notes": ["The remaining notes are on the crystal's structure and ground state.", "The crystal's relaxation began in space group C2/m with 8 atoms in the primitive cell, and ended within 0.03 Å of the higher symmetry of space group R-3m."], "on_the_method": {"known_error": "We have no test on bands as narrow as its electrons' and holes', whose masses depend strongly on the functional, and whose real carriers often hop as small polarons."}}, "run_times": {"this_property": ["r²SCAN single point with band energies, 2 runs (8 atoms, 84 k-points): 6 s (bands at 1 k-point) and 11 s (bands at 150 k-points) on 4 vCPUs (Intel Xeon).", "r²SCAN single point with band energies, 4 runs (8 atoms, 84 k-points): from 5 s (bands at 235 k-points) to 9 s (bands at 320 k-points) on 16 vCPUs (Intel Xeon), summing to 32 s.", "BoltzTraP2, band interpolation and Boltzmann transport (8 atoms, 4 bands, 644 irreducible k-points): 14 s on 4 vCPUs (AMD EPYC).", "Together these used 11 vCPU-minutes."]}}